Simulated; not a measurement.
{"step": "Al(N(CH3)2)3* → Al(N(CH3)2)2* + N(CH3)2*", "face": "Al₃Ta(110)", "about": "Part of a network of reactions for the thermal atomic layer deposition of Al3Ta on itself. The slab was cut from the crystal at rev-vdW-DF2's lattice (a = 3.846, c = 8.550 Å), and is 8.1 Å thick, with its lowest 57% of atoms held and Al outermost. In rev-vdW-DF2 it had the lowest surface energy of 23 endings of 9 low-index faces that aren't polar, each in its smallest cell, at chemical potentials midway between those of the film's equilibria with its two neighbouring solids. In rev-vdW-DF2's tests of this slab with Cl, CO and an adatom, a finer k-mesh than the energies' moved an energy of adsorption by up to 0.01 eV (0.7%), a wider cell (where the site was the same) by 0.01 eV (0.6%), and more held layers by 0.04 eV (2.3%), where the percentages are of those energies' mean size.", "method": "Plane-wave PAW DFT in our DFT code. rev-vdW-DF2 made the structures and vibrations, from starts that learned potentials proposed, and r²SCAN+rVV10, optB88-vdW and RPBE are single points on those structures. optB88-vdW is close kin to rev-vdW-DF2, so their agreement shows little, and RPBE has no dispersion, so it binds large fragments too weakly. A star marks what is adsorbed. Each fragment is alone in its cell on a clean face, where a film that grows is crowded and rough. Energies are electronic, with no zero-point energy unless they say so. The slab is Al88Ta24, with its lowest 64 atoms held, in a cell of 1.86 nm² by 27.5 Å, with a dipole correction. Its k-mesh is 2×2 shifted for structures and 3×3 shifted for energies, which are extrapolated from a Gaussian smearing of 0.2 eV. Each energy had a search for lower electronic states. rev-vdW-DF2's also tested for a magnet, and the other methods have spin only where it found one. Wavenumbers are with the slab held still, so by the reduced mass the stretch of a bond to one of its atoms is too low, by up to about half where that atom is much the lighter. Reactants and products are each at their lowest found, and apart, from runs that aren't among those timed here. For a metal complex that any cycle doses, a whole silane, H2, O2, O3 and N2O, that is only among the forms in which it lands from the gas. Free molecules and solids were relaxed in rev-vdW-DF2 too, in cells and meshes of their own, and each method has one cutoff for them and the slab. Atoms count as bonded within 1.22 times the sum of their covalent radii plus 0.1 Å, and hollows of different stacking aren't told apart.", "search": "The learned potential PET-MAD began 18 scans and 40 guesses with the bonds half made, and refined the lowest, which it also tried at 24 other places. Another learned potential climbed from 32 copies of the lowest tops. DFT tried 2 of the lowest paths, and a lower one may exist. Moves between sites and conformers are taken to be faster than the step. One calculator jumped between all these structures, which is the likely cause of any warning on its trajectory's energy.", "known_errors": ["Against 15 barriers of small molecules on Ru, Rh, Ir and NiAl, derived from measurements (three are those of functionals that match molecular beams, one of them RPBE), the mean absolute error was 0.41 eV (46% of the mean size) in rev-vdW-DF2, 0.50 (55%) in r²SCAN+rVV10, 0.35 (39%) in optB88-vdW and 0.16 (18%) in RPBE. On average rev-vdW-DF2 put the 7 from the gas 0.56 eV (77%) too low, the 5 splittings on the surface 0.29 eV (31%) too low and the 3 recombinations 0.28 eV (22%) too high. In rev-vdW-DF2, 29 differences between them of over 0.2 eV (0.87 on average) were 58% off, and 86% had the right sign. So rev-vdW-DF2 missed our pass mark (0.2 eV and 25%, with differences under 50% off and 85% right in sign). RPBE met it. Trends between faces are barely tested. No measured case had a halogen, a precursor or a large ligand, or was on Mo or a silicide.", "In all 26 whole reactions that were checked against tabulated enthalpies (of metal halides, carbonyls and RuO₄), all four methods put the way from the gaseous precursor to the film too far uphill, by a mean 1.6 to 1.9 eV a molecule (47% to 57% of the mean size). Their spread doesn't show this error, and how it's shared among the steps is unknown.", "A random 162 steps were searched again on PET-MAD alone, about three times as hard and from another seed. In rev-vdW-DF2 its top was over 0.1 eV lower (about 14% of a typical barrier) in 24, and that much higher in 11. Only 10 of the lower ones were converged saddles that lead to the products, and those were at most 0.5 eV lower.", "As a test of the program alone, VASP made r²SCAN+rVV10 single points on the same structures for 1099 steps of smaller fragments without spin. Its barriers differed from our DFT code's by a mean 0.004 eV (0.6% of their mean size), and by at most 0.03."], "outcome": "The top is a saddle that was converged on DFT's forces, with a negative curvature along its mode. DFT relaxations from its two sides gave the structures before and after it. Those could stop at 0.05 eV/Å, so either may be a shelf and no true minimum.", "top_above_the_reactants_eV": {"rev-vdW-DF2": 0.74, "r²SCAN+rVV10": 0.8, "optB88-vdW": 0.77, "RPBE": 0.76, "range": "0.06 eV, 8% of their mean size (0.06 eV without RPBE)"}, "top_above_the_free_molecule_eV": {"rev-vdW-DF2": -2.22, "r²SCAN+rVV10": -2.37, "optB88-vdW": -2.21, "RPBE": -0.4, "range": "1.97 eV, 109% of their mean size (0.16 eV without RPBE)", "signs": "agree"}, "reaction_energy_eV": {"rev-vdW-DF2": -0.07, "r²SCAN+rVV10": -0.01, "optB88-vdW": -0.01, "RPBE": -0.27, "range": "0.26 eV, of values near zero (0.06 eV without RPBE)", "signs": "too near zero to tell"}, "rates": {"about": "By transition-state theory, at kT/h over the highest in free energy of the top and the two sides, with no tunnelling, diffusion or count of equivalent paths. Where two fragments meet, a constant is per site, and is to be multiplied by both coverages. The adsorbate's atoms vibrate harmonically on a rigid slab, with imaginary modes and those under 50 cm⁻¹ raised to that, which understates the entropy of what is loosely bound.", "°C": [200, 300, 400], "forward": {"rev-vdW-DF2_zero_point_change_to_the_top_eV": -0.02, "rev-vdW-DF2_prefactor_over_the_top_at_300_°C_per_s": "3.2e+12", "log10_rate_constant_per_s": {"rev-vdW-DF2": [4.8, 6.2, 7.1], "r²SCAN+rVV10": [4.2, 5.6, 6.7], "optB88-vdW": [4.4, 5.8, 6.9], "RPBE": [4.5, 6.0, 7.0], "range": [0.6, 0.6, 0.4], "range_without_RPBE": [0.6, 0.6, 0.4]}}, "backward": {"rev-vdW-DF2_zero_point_change_to_the_top_eV": 0.0, "rev-vdW-DF2_prefactor_over_the_top_at_300_°C_per_s": "1.0e+12", "log10_rate_constant_per_s": {"rev-vdW-DF2": [3.4, 4.9, 6.0], "r²SCAN+rVV10": [3.5, 4.9, 6.0], "optB88-vdW": [3.7, 5.2, 6.2], "RPBE": [1.1, 3.0, 4.3], "range": [2.6, 2.2, 1.9], "range_without_RPBE": [0.3, 0.3, 0.2]}}, "from_the_gas": {"about": "Of an ideal gas that is trapped at every collision, and then either leaves or takes this step, on 15 sites a nm².", "collisions_per_site_and_s_at_10_Pa": [6400.0, 5800.0, 5400.0], "log10_chance_per_collision": {"rev-vdW-DF2": [0.0, 0.0, 0.0], "r²SCAN+rVV10": [0.0, 0.0, 0.0], "optB88-vdW": [0.0, 0.0, 0.0], "RPBE": [-3.7, -4.3, -4.7], "range": [3.7, 4.3, 4.7], "range_without_RPBE": [0.0, 0.0, 0.0]}}}, "in_rev-vdW-DF2": {"apart": {"Al(N(CH3)2)3*": "Al to 3 Al and 1 Ta; N to 1 Al (×2)", "Al(N(CH3)2)2*": "Al to 4 Al and 1 Ta; N to 1 Al (×2)", "N(CH3)2*": "N to 2 Al"}, "along_the_path": {"before": {"eV_against_the_top_on_the_structures_mesh": -0.42, "parting_Al1–N15_Å": 2.01, "bonded": "Al to 3 Al and 1 Ta; N to 1 Al (×3)"}, "top": {"eV_against_the_top_on_the_structures_mesh": 0.0, "parting_Al1–N15_Å": 2.97, "bonded": "Al to 3 Al and 1 Ta; N to 1 Al (×3)"}, "after": {"eV_against_the_top_on_the_structures_mesh": -0.64, "parting_Al1–N15_Å": 4.03, "bonded": "Al to 3 Al and 1 Ta; N to 1 Al (×2); N to 2 Al"}}, "at_the_top": {"bonds_to_the_slab_Å": {"Al1–Ta(s)": [2.65], "Al1–Al(s)": [2.66, 2.75, 3.01], "N6–Al(s)": [2.12], "N15–Al(s)": [1.91], "N24–Al(s)": [2.09]}, "own_bonds_Å": {"Al1–N6": 1.99, "C2–N6": 1.48, "N6–C7": 1.48, "C11–N15": 1.46, "N15–C16": 1.46, "Al1–N24": 1.96, "C20–N24": 1.48, "N24–C25": 1.48}, "bader_charge_e": "not given, as its basins were doubtful", "work_function_eV": {"clean": 4.01, "with_it": 3.3}, "d_band_centre_of_the_bonded_atoms_when_clean_eV": 0.47, "largest_move_of_a_slab_atom_Å": 0.24, "wavenumbers_cm-1": "117i 71 82 96 99 120 141 146 169 177 192 205 220 228 233 255 260 262 274 279 294 331 353 367 376 401 434 478 505 531 878 898 918 1010 1017 1036 1070 1070 1073 1080 1093 1111 1121 1129 1131 1191 1202 1212 1378 1380 1382 1398 1403 1406 1411 1412 1416 1425 1430 1433 1438 1443 1449 1454 1457 1460 2822 2830 2847 2872 2878 2880 2898 2901 2927 2932 2942 2948 2952 2956 2975 2993 3012 3100", "structure_Å": "Al1 0.00 0.00 1.39; C2 1.06 2.32 2.83; H3 0.23 2.79 2.29; H4 1.90 3.05 2.85; H5 0.73 2.14 3.87; N6 1.48 1.06 2.18; C7 2.55 0.49 3.03; H8 3.36 1.23 3.16; H9 2.17 0.22 4.03; H10 3.00 -0.40 2.57; C11 -3.90 -0.47 2.87; H12 -3.54 -0.66 3.90; H13 -4.22 -1.43 2.43; H14 -4.82 0.15 2.97; N15 -2.89 0.18 2.05; C16 -2.61 1.50 2.61; H17 -2.18 1.43 3.63; H18 -3.52 2.13 2.69; H19 -1.90 2.05 1.97; C20 -1.22 -2.34 2.96; H21 -1.13 -3.44 3.02; H22 -1.16 -1.93 3.98; H23 -2.19 -2.10 2.54; N24 -0.13 -1.82 2.10; C25 1.13 -2.39 2.62; H26 1.08 -3.50 2.60; H27 1.30 -2.08 3.67; H28 1.99 -2.08 2.01; Ta(s) -0.36 0.41 -1.20; Al(s) -0.57 -2.26 0.11; Al(s) 2.09 1.30 0.16; Al(s) -2.75 -0.32 0.21"}}, "notes": ["Whatever has over nine atoms other than H is in a wider cell than the rest. Each energy is taken against its own cell's clean slab."], "run_times": ["a search for a fragment's poses with the learned potential PET-MAD (140 atoms): 1,957 s on 16 vCPUs (AMD EPYC).", "a search for a step's saddles with the learned potential PET-MAD (140 atoms): 665 s on 16 vCPUs (AMD EPYC).", "rev-vdW-DF2 search for a saddle and its ends in our DFT code, with the learned potential PET-MAD choosing the steps (140 atoms): 870 s on 16 vCPUs (AMD EPYC).", "rev-vdW-DF2 relaxation of a slab in our DFT code (112 atoms): 74 s on 16 vCPUs (AMD EPYC).", "rev-vdW-DF2 single point on a slab in our DFT code, with a search for lower electronic states, 3 runs (112 to 140 atoms): 42 to 1,309 s each on 16 vCPUs (AMD EPYC, Intel Xeon).", "r²SCAN+rVV10 single point on a slab in our DFT code, with a search for lower electronic states, 2 runs (112 to 140 atoms): 257 to 993 s each on 16 vCPUs (AMD EPYC, Intel Xeon).", "optB88-vdW single point on a slab in our DFT code, with a search for lower electronic states, 2 runs (112 to 140 atoms): 103 to 255 s each on 16 vCPUs (AMD EPYC, Intel Xeon).", "RPBE single point on a slab in our DFT code, with a search for lower electronic states, 2 runs (112 to 140 atoms): 88 to 89 s each on 16 vCPUs (AMD EPYC, Intel Xeon).", "searches for saddles and their ends with a learned potential, and not DFT (140 atoms): 37 s on one shared H100.", "rev-vdW-DF2 force constants of an adsorbate by finite differences in our DFT code, 5 runs (140 atoms): 901 to 2,200 s each on 16 vCPUs (AMD EPYC)."]}